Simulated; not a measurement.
{"material": "Fm-3m Au(111) on P6₃/mmc V₂AlC(0001)", "family": "joints between two conductors", "design": {"substrate": "V2AlC", "film": "Au", "fit": 1}, "method": "One abrupt interface between two stoichiometric slabs in vacuum, at 0 K, with the film strained to the substrate. Indices are on the axes of each space group's standard setting. Each crystal was relaxed beforehand in r²SCAN+rVV10 in VASP. The learned potential PET-MAD ranked its faces and endings, and with D3 chose the arrangement, and but for magnetic metals and some other magnets set the film's thinning and inner displacements and each slab's far face, which DFT holds as they are. r²SCAN+rVV10 in our DFT code (PAW, 480 eV, dipole correction) relaxed up to 6 Å on each side of the interface, and the same atoms of each slab alone, for up to three pairs of endings. The values are those of the pair with the highest work of separation less the cost of its two cuts, which is the potential's less what the bare slabs gain in DFT.", "check_against_measurements": {"summary": "The works were compared with published values for 30 pairs. The 6 pairs of solid elements, whose values rest on estimated surface energies, were 0.27 J/m² off (root mean square), but the 24 of a metal on a carbide, nitride or boride, mostly measured as liquid drops and then raised by 28% (the median by which the solid metals' calculated surface energies exceed their liquids' measured surface tensions), were 1.3 J/m² too high on average, and their differences hardly beat predicting none (1.15 against 1.26 J/m²). The work functions of 41 faces, nearly all of elements, were 0.31 eV off, and 0.11 eV too low on average. Works between other compounds, and the distance, are unchecked. About a fifth of the library was added after this comparison: most of its magnets, ordered alloys and semimetals, every crystal of over 24 atoms, and those with Pr, Nd or a noble gas.", "properties": {"work of separation": {"bar": "missed, with an error in a change of 1.18 J/m², against a bar of 0.45 and 1.44 for predicting no change", "least_change_taken_as_resolved": "1.45 J/m²"}, "contact potential": {"bar": "missed, with an error in a change of 0.41 eV, against a bar of 0.30 and 0.82 for predicting no change", "least_change_taken_as_resolved": "0.45 eV"}}}, "warnings": ["Nothing tests how far the two crystals would react in time, or whether this interface could be grown. Other faces, endings or oxygen contents can give very different values."], "substrate": {"formula": "V2AlC", "space_group": "P6_3/mmc", "lattice_lengths_A": [2.88, 2.88, 13.097], "face": "(0001)", "cells_in_the_ending": 1, "outer_planes_before_relaxing": "V, C at 1.1 Å, V at 2.3 Å", "on_the_relaxed_bare_face": "each element's outermost atom lies at a depth of 0.0 Å for V, 1.0 Å for C and 4.4 Å for Al", "bare_work_function_eV": 4.9}, "film": {"formula": "Au", "space_group": "Fm-3m", "lattice_lengths_A": [4.112, 4.112, 4.112], "face": "(111)", "cells_in_the_ending": 1, "outer_planes_before_relaxing": "Au, Au at 2.4 Å", "note": "The lattice lengths are the unstrained crystal's, and the bare levels the strained film's.", "bare_work_function_eV": 5.29}, "fit": "1 cell of Au(111) on 1 of V₂AlC(0001), with [01-1] along [11-20], in 7.2 Å² and 13 atoms; the film is strained by −0.9% and −0.9% in the plane and +1.4% along its normal", "values": {"work_of_separation_J_per_m2": 4.44, "shortest_distance_across_A": 2.75, "contact_potential_eV": 0.39}, "standard_errors": {}, "definitions": {"work_of_separation_J_per_m2": "The energy to part the interface into two relaxed slabs, with the film still strained.", "shortest_distance_across_A": "The shortest distance between an atom of the substrate and one of the film.", "contact_potential_eV": "The film's work function less the substrate's, on the bare faces that join."}, "search": ["the learned potential PET-MAD, with D3's dispersion, relaxed 32 placings of 2 pairs of endings, and has a work of separation of 4.75 J/m² for this one", "V₂AlC ends, before relaxing and in one cell of its face, in V, C at 1.1 Å, V at 2.3 Å"], "other_endings": ["in the same DFT with V₂AlC ending in Al, V at 2.1 Å, which ranks 1.01 J/m² behind: contact potential +1.04 eV and work of separation 3.47 J/m², with a bare work function of 4.24 eV for V₂AlC and Au–Al nearest across (its joined cell's furthest atom, of Au, moved 0.06 Å)"], "bonding": "shortest distance across 2.75 Å (Au–V, the film's atom first); contacts within 1.17 times their covalent radii and 0.7 Å of both atoms' shortest: Au–V 41.8 per nm² at 2.75–2.76 Å", "structure": {"cell_A": [[2.88, 0.0, 0.0], [-1.44, 2.494, 0.0], [0.0, 0.0, 36.0]], "symbols": "Al V C V Al V C V Au Au Au Au Au", "substrate_atoms": 8, "positions_from_the_learned_potential_A": [[0.0, 1.67, 6.56], [1.44, 0.83, 8.76], [0.0, 0.0, 9.89], [0.0, 1.67, 11.02], [1.44, 0.83, 13.17], [0.0, 1.66, 15.32], [1.44, 2.49, 16.44], [1.44, 0.83, 17.54], [0.0, 0.01, 29.44], [0.0, 1.67, 26.97], [1.44, 0.84, 24.57], [0.0, 0.0, 22.14], [0.0, 1.66, 19.72]], "relaxed_positions_A": [[0.0, 1.67, 6.56], [1.44, 0.83, 8.76], [0.0, 0.0, 9.89], [0.0, 1.67, 11.02], [1.44, 0.83, 13.17], [-0.01, 1.67, 15.34], [1.43, 2.5, 16.45], [1.44, 0.83, 17.53], [0.04, -0.02, 29.4], [0.04, 1.64, 26.94], [1.47, 0.82, 24.53], [0.01, -0.01, 22.14], [-0.0, 1.67, 19.73]], "largest_force_eV_per_A": 0.016}, "run_times": ["structure search with the learned potential PET-MAD and D3 (13 atoms): 45 s on 16 vCPUs (AMD EPYC).", "r²SCAN+rVV10 relaxation of a slab in our DFT code, 5 runs (5 to 13 atoms): 14 to 46 s each on 16 vCPUs (AMD EPYC, Intel Xeon).", "r²SCAN+rVV10 single point of a slab in our DFT code, 5 runs (5 to 13 atoms): 6 to 27 s each on 16 vCPUs (AMD EPYC, Intel Xeon)."]}